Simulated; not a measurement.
{"title": "Selective deposition: Ru(tmm)(CO)₃ [tricarbonyl(trimethylenemethane)ruthenium] on a layer of the inhibitor aniline on Ru(0001), with a quarter layer of O in hcp hollows (2×2)", "layer": {"each_molecule_binds_by": "aniline → C₆H₆N* + ½ H₂", "molecules_in_the_full_cell": 7, "molecules_per_nm2": 4.0, "note": "The layer is taken as given here, whether or not it would form and last at a process's temperature. Its groups differ in their H atoms, and by their shortest bonds the cell has 5 C₆H₆N, 1 C₆H₇N and 1 C₆H₅N."}, "notation": "A star marks what is bound to the surface, and an inhibitor's group is written as its formula in square brackets.", "series": [{"series": "Selective deposition: Ru(tmm)(CO)₃ [tricarbonyl(trimethylenemethane)ruthenium] on a layer of aniline on each surface", "what_changes": "the surface"}, {"series": "Selective deposition: each precursor on a layer of aniline on Ru(0001), with a quarter layer of O in hcp hollows (2×2)", "what_changes": "the precursor"}, {"series": "Selective deposition: Ru(tmm)(CO)₃ [tricarbonyl(trimethylenemethane)ruthenium] on a layer of each inhibitor on Ru(0001), with a quarter layer of O in hcp hollows (2×2)", "what_changes": "the inhibitor"}], "method": {"slab": "The slab was cut from the bulk crystal, with 4 atomic layers. The lowest 2 are held at the bulk's places. Its pattern was then repeated in a wider cell. Learned potentials proposed the layer's packing. For this record DFT relaxed all but the 56 held atoms of the slab's 210 (Ru₁₁₂C₄₂H₄₂N₇O₇), in a periodic cell of 14.27 by 14.27 Å at 120° (1.76 nm²) that is 30 Å high. Those atoms and that height are the full layer's.", "dft": "Plane-wave PAW DFT, with a cutoff of 540 eV (around which the plane waves fade out), a 2×2 mesh of k-points shifted from Γ by 0.5 and 0.5 of a step, Gaussian smearing of 0.2 eV and a dipole correction. Each gas is one molecule in a box, at the same cutoff. Structures were converged on r²SCAN+rVV10's own forces, to 0.05 eV/Å, or at worst 0.1, unless a doubt says otherwise, by our optimiser, in which a learned potential only chooses the next point. Each energy is then a single point with a search for lower electronic states, magnetic ones included. The values in optB88-vdW and rev-vdW-DF2 are such single points on r²SCAN+rVV10's structures, and not those methods' own minima or saddles.", "search": "The structures were proposed by the potential PET-MAD (PET-MAD-S 1.6, learned from r²SCAN without spin), with D3(BJ) added. For binding, the whole precursor was dropped on the layer from up to 24 starts, and the lowest were briefly annealed with the layer. A reaction's own start counts as bound too, unless the potential's way in to it has a hump that would hinder it. A lower start behind such a hump is noted, or listed as a reaction if it binds by over 1.8 eV. Each search's energies count from the lowest, in DFT, of a few forms of the layer alone, among them any lower one that it had itself made. These reactions were searched, unless a note says otherwise: the sort that is fastest on the clean face and up to two others, at the roomiest places that the layer leaves, and the likeliest of a few sorts of attack on the inhibitor. For each, the precursor was lowered into the layer from up to 24 starts, held with its bonds half made, and annealed. The lowest structures were climbed to saddles, or scanned along those bonds. Where the top was low, the precursor was also drawn back out by stages, to look for a higher point on its way in. DFT then converged the best path's top and its products, but didn't follow the path between them. A saddle has a negative curvature in DFT along the reacting bonds, and may have soft unstable motions besides. Where none was reached, the top is a structure that springs held, without the springs' energy, which can lie above or below the true saddle. Where the way in has a top too, the values are for the one whose free energy at 500 K is estimated to be higher, and each rate takes whichever is higher by its own method and temperature. A second learned potential also annealed some of the best structures, and its structure is used where DFT found that clearly lower. A lower pose or path, or another reaction altogether, may exist.", "states": "All of these are r²SCAN+rVV10's, unless a key names another method. An atom's number is its place in the cell, and a bonded neighbour is any atom within about 1.3 times the sum of the covalent radii, which at a saddle can be a mere contact. Energies count from the surface before the step, with any arriving gas far away. The dipole is the whole cell's, and is positive where its positive end is on top. The room above a site is the mean distance to the inhibitors' nearest heavy atom from points 1.5, 3 and 4.5 Å above it, each counted up to 6 Å. Positions are those of the precursor and the atoms that hold it, with the vacuum along +z.", "rates": "Rates are by transition-state theory, from each named method's energies on r²SCAN+rVV10's structures, with a value for each temperature. The spread is the range of the methods' logarithms. rev-vdW-DF2 and optB88-vdW are close kin, so their agreement shows little. Gases are ideal, with their translation, rigid rotation, symmetry number and spin. Estimated vibrations come from a rule of ours, which turns a gas's rigid motions into soft vibrations and is fitted to calculated ones, so their prefactors are only typical ones. On 919 calculated states, most of them outside that fit, it misses the free energy's thermal part by 12% on average (about 13-fold in a rate at 280 °C), and by far more with bulky ligands, so it's shifted to match a like calculated state where there is one. For a bulky precursor that is bonded or reacting on an insulator's layer, that shift instead comes from fits of ours to how tightly its structure is held, made on about 4,000 calculated states. With each face left out in turn, they miss those states' thermal part by 5% on average (about threefold in a rate at 250 °C). They're less sure in the most crowded states, and at a top that is no saddle. On a conductor's layer the same fits are used, and are less sure, since they were made on insulators. They're corrected there by half of their mean miss on the clean face, for that precursor or else for others. Every site is taken to cover 0.2 nm², to match the calculated one, to ignore its neighbours and to trap each molecule that strikes it while it's empty. Desorption follows from that by detailed balance. “At once” marks a constant over kT/h, about 10¹³ s⁻¹, where this theory fails and no spread is given. A reaction's rate is how fast an unreacted site is converted for good, if that were its only reaction. A product can fall back until its by-product leaves, or until a further step uses it up, which is assumed to take a second. Only the time that a site spends unreacted is counted, so a rate can exceed that step's. An H atom that splits off an arriving molecule on a metal is assumed not to return. The rate includes the wait for a molecule, so it can't exceed the collisions, and methods that all reach that limit may still differ on the barrier. Tunnelling, other conformers and a weakly bound molecule's free gliding are left out, so the spread isn't the whole error. These are single steps on an ideal face, and not rates of growth."}, "known_errors": ["This method's transition states missed our check against measurements: r²SCAN+rVV10 put 18 of 19, mostly of small molecules on silicon and metals, lower against the gas than experiments do, and was off by 0.38 eV on average (76% of their mean size, or 3.7 decades in a rate at 250 °C), and rev-vdW-DF2 by 0.30 eV (59%). A second check judged r²SCAN+rVV10's mean errors by pass marks that we fixed beforehand. Its measurements are mostly of small molecules, and its desorptions mostly of weakly bound ones, near 200 K. The 55 free-energy barriers to desorption from metals were 22% off, mostly too high, which passes, but is no better than guessing one value for all (rev-vdW-DF2 was 30% off, mostly too low, and misses). Without Au and Ag r²SCAN+rVV10's error is 32%, which would miss. The 31 on bare oxides and graphite were 18% off, which passes (rev-vdW-DF2 was 29% off, and misses). The 20 prefactors of desorption were 1.5 decades off, mostly too high, which only just passes, but is no better than guessing one value for all. The 16 free-energy barriers to a first reaction on metals were 26% off, mostly too low, which misses (rev-vdW-DF2 was 26% off, mostly too low, and misses). The 14 free-energy barriers to a layer's decomposition on metals were 51% off, mostly too high, which misses, and is no better than guessing one value for all (rev-vdW-DF2 was 50% off, and misses). The worst was four times too high, in a perfect layer that left its fragments no free site, and 3 more layers gave no value. The 10 chances that a precursor reacts at a collision were 4.2 decades off, too high in 8, which misses, and is no better than guessing one value for all (rev-vdW-DF2 was 4.0 decades off, too high in 8, and misses). About half of those references are our estimates from the dose that saturates a face, whereas the calculation is for its best site. The 12 chances that H₂ or CH₄ reacts at a collision with a metal were 1.6 decades off, too high in 12, which passes (rev-vdW-DF2 was 1.0 decades off, too high in 10, and passes). The 43 full layers' densities were 27% off, which misses. On metals the outcome was right for 42 of 43 molecules that react on heating, and 18 of 27 that leave whole, which misses. Another 5 of its slowest cases hadn't ended. No rate was checked for a precursor of Mo, Ru or Hf, on a native oxide, or for any precursor on a layer.", "The layer is one packing in a small periodic cell, on an ideal slab, and a missing molecule repeats in every cell. A real layer has a range of gaps, and boundaries and dirt, and can spread aside to make room. A co-reactant can also change it, as by hydrolysing a silane's remaining ligands. So these numbers don't say whether a real film grows. No barrier in a layer has been checked against a measurement.", "Forty cases on layers were searched again, from another seed and with twice the effort. In r²SCAN+rVV10, 76 bound states moved by 0.06 eV on average (5% of the binding), and three were lower by 0.2 to 0.9 eV. 126 reactions' tops moved by 0.15 eV (13% of their mean distance from the gas's level): 12 were lower by 0.2 to 1.3 eV, and 14 higher by 0.2 to 1.0. So the fastest rate at 250 °C moved over a hundredfold on 17 of 75 faces. Both searches share their potentials and their rules for sites, and can miss the same path.", "Outside the rates, energies are electronic ones, extrapolated to no smearing, with no zero-point, thermal or entropy terms and no spin–orbit coupling. They hold for this slab and coverage, and the slab's size wasn't varied for this case.", "These are calculated steps on ideal slabs, and no forecast of whether or where a film grows, even where the methods agree. A rule that we built on such steps called 22 of 50 published cases of selective deposition rightly (44%), where always saying “no selectivity” gets 25."], "on_the_full_layer": {"the_layer_alone": {"room_above_the_roomiest_site_Å": 2.5, "work_function_eV": 3.37, "dipole_e_Å": 1.7}, "binding": {"value": {"quantity": "adsorption energy of the whole precursor, which is negative where it binds", "eV": {"r²SCAN+rVV10": -0.54, "optB88-vdW": -0.63, "rev-vdW-DF2": -0.37}, "agreement": "The slab's 3 methods with dispersion agree on the sign, and span 0.26 eV, or 48% of r²SCAN+rVV10's value."}, "held_by": "no bond or hydrogen bond, going by distances", "shortest_distances_Å": {"its O to an inhibitor's H": 2.36}, "height_of_its_Ru_above_the_undisturbed_layer's_highest_heavy_atom_Å": 1.5, "bader_charge_of_the_bound_molecule_e": -0.04}, "reactions": [{"sort": "scission of its Ru–CO bond", "equation": "Ru(tmm)(CO)₃ → Ru(tmm)(CO)₂* + CO*", "outcome": "Its products didn't keep their bonds as DFT relaxed them."}, {"sort": "scission of one of its C–H bonds on the face's metal atoms", "equation": "Ru(tmm)(CO)₃ → C₇H₅O₃Ru* + H*, by C–H scission, on the face's metal atoms"}], "not_searched": ["No attack on the inhibitor was searched, since none of the usual sorts suits it and this precursor."], "rates": {"celsius": [150, 250, 350], "gas_pressure_Pa": 10, "log10_collisions_with_a_site_per_second": [4.2, 4.2, 4.1], "the_whole_molecule": {"vibrations": "estimated", "entropy_of_adsorption_J_per_mol_K_at_250_C_and_1_bar": -184, "desorption": {"log10_rate_constant_per_second": {"r²SCAN+rVV10": [12.5, "at once", "at once"], "rev-vdW-DF2": ["at once", "at once", "at once"], "optB88-vdW": [11.3, 12.6, "at once"]}}, "log10_share_of_sites_taken_if_it_did_not_react": {"r²SCAN+rVV10": [-8.2, -9.3, -10.0], "rev-vdW-DF2": [-10.2, -10.9, -11.3], "optB88-vdW": [-7.1, -8.4, -9.2], "spread": [3.1, 2.5, 2.1]}}, "reactions": [{"equation": "Ru(tmm)(CO)₃ → C₇H₅O₃Ru* + H*, by C–H scission, on the face's metal atoms"}]}}, "on_the_layer_with_one_molecule_missing": {"the_layer_alone": {"room_above_the_roomiest_site_Å": 3.4, "work_function_eV": 3.48, "dipole_e_Å": 1.59}, "binding": {"value": {"quantity": "adsorption energy of the whole precursor, which is negative where it binds", "eV": {"r²SCAN+rVV10": -1.03, "optB88-vdW": -1.14, "rev-vdW-DF2": -0.82}, "agreement": "The slab's 3 methods with dispersion agree on the sign, and span 0.32 eV, or 31% of r²SCAN+rVV10's value."}, "held_by": "no bond or hydrogen bond, going by distances", "shortest_distances_Å": {"its C to the face's O": 2.86}, "height_of_its_Ru_above_the_undisturbed_layer's_highest_heavy_atom_Å": 0.0, "bader_charge_of_the_bound_molecule_e": -0.04}, "reactions": [{"sort": "scission of its Ru–CO bond", "equation": "Ru(tmm)(CO)₃ → Ru(tmm)(CO)₂* + CO*"}], "not_searched": ["No further reaction was searched, since in the learned potential the precursor reacts freely with the face itself."], "rates": {"celsius": [150, 250, 350], "gas_pressure_Pa": 10, "log10_collisions_with_a_site_per_second": [4.2, 4.2, 4.1], "the_whole_molecule": {"vibrations": "estimated", "entropy_of_adsorption_J_per_mol_K_at_250_C_and_1_bar": -184, "desorption": {"log10_prefactor_per_second_at_250_C": 17.6, "arrhenius_activation_energy_eV_at_250_C": {"r²SCAN+rVV10": 0.92, "rev-vdW-DF2": 0.71, "optB88-vdW": 1.03}, "log10_rate_constant_per_second": {"r²SCAN+rVV10": [6.6, 8.7, 10.1], "rev-vdW-DF2": [9.1, 10.7, 11.8], "optB88-vdW": [5.3, 7.7, 9.2], "spread": [3.8, 3.0, 2.6]}}, "log10_share_of_sites_taken_if_it_did_not_react": {"r²SCAN+rVV10": [-2.3, -4.5, -6.0], "rev-vdW-DF2": [-4.8, -6.5, -7.7], "optB88-vdW": [-1.1, -3.5, -5.1], "spread": [3.7, 3.0, 2.6]}}, "reactions": [{"equation": "Ru(tmm)(CO)₃ → Ru(tmm)(CO)₂* + CO*"}]}}, "run_times": ["annealing of the layer with the learned potential PET-MAD and D3(BJ), 2 runs (197 to 210 atoms): 542 to 580 s each on 16 vCPUs (AMD EPYC, Intel Xeon).", "search for the precursor's poses on the layer with the learned potential PET-MAD and D3(BJ), 2 runs (214 to 227 atoms): 1,514 to 1,673 s each on 16 vCPUs (AMD EPYC).", "search for the precursor's reaction in the layer with the learned potential PET-MAD and D3(BJ), 3 runs (214 to 227 atoms): 4,468 to 6,774 s each on 16 vCPUs (AMD EPYC).", "r²SCAN+rVV10 relaxation of a molecule in the DFT code, with the learned potential PET-MAD choosing the steps (17 atoms): 42 s on 8 vCPUs (AMD EPYC).", "r²SCAN+rVV10 single point of a molecule in the DFT code, with a search for lower electronic states (17 atoms): 45 s on 8 vCPUs (AMD EPYC).", "r²SCAN+rVV10 relaxation, with the learned potential PET-MAD choosing the steps, 5 runs (227 atoms): 334 to 1,044 s each on 32 vCPUs (AMD EPYC, Intel Xeon).", "anneals by molecular dynamics, and relaxations with a learned potential, and not DFT, 8 runs (214 to 227 atoms): 108 to 206 s each on one shared H100.", "r²SCAN+rVV10 single point, with a search for lower electronic states, 11 runs (210 to 227 atoms): 1,189 to 7,805 s each on 32 vCPUs (AMD EPYC, Intel Xeon).", "r²SCAN+rVV10 relaxation, with the learned potential PET-MAD choosing the steps, 9 runs (197 to 214 atoms): 184 to 3,685 s each on 16 vCPUs (AMD EPYC, Intel Xeon).", "r²SCAN+rVV10 search for a saddle in the DFT code, with the learned potential PET-MAD choosing the steps, 4 runs (227 atoms): 484 to 1,426 s each on 32 vCPUs (AMD EPYC, Intel Xeon).", "rev-vdW-DF2 single point, with a search for lower electronic states, 6 runs (210 to 227 atoms): 583 to 1,774 s each on 32 vCPUs (AMD EPYC, Intel Xeon).", "optB88-vdW single point, with a search for lower electronic states, 6 runs (210 to 227 atoms): 663 to 3,762 s each on 32 vCPUs (AMD EPYC, Intel Xeon).", "rev-vdW-DF2 single point of a molecule in the DFT code, with a search for lower electronic states (17 atoms): 36 s on 8 vCPUs (AMD EPYC).", "optB88-vdW single point of a molecule in the DFT code, with a search for lower electronic states (17 atoms): 38 s on 8 vCPUs (AMD EPYC).", "a run of the DFT code that needed more memory, 5 runs (214 atoms): 923 to 2,851 s each on 16 vCPUs (AMD EPYC, Intel Xeon).", "r²SCAN+rVV10 single point, with a search for lower electronic states (197 atoms): 4,159 s on 16 vCPUs (AMD EPYC).", "r²SCAN+rVV10 held relaxation, with the learned potential PET-MAD choosing the steps (214 atoms): 1,045 s on 16 vCPUs (Intel Xeon).", "r²SCAN+rVV10 search for a saddle in the DFT code, with the learned potential PET-MAD choosing the steps (214 atoms): 4,237 s on 16 vCPUs (Intel Xeon).", "rev-vdW-DF2 single point, with a search for lower electronic states, 6 runs (197 to 214 atoms): 1,241 to 7,271 s each on 16 vCPUs (AMD EPYC, Intel Xeon).", "optB88-vdW single point, with a search for lower electronic states, 6 runs (197 to 214 atoms): 1,239 to 4,137 s each on 16 vCPUs (AMD EPYC, Intel Xeon)."]}